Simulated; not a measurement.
{"formula": "Ba3S4I2", "space_group": "C2/c", "property": "relaxed structure and formation energy", "method": {"name": "r²SCAN+rVV10", "program": "dft", "known_error": "On compounds with a large volume per atom in our tests, it missed measured formation enthalpies by 0.06 eV per atom and volumes by 1.7% on average. Its competing phases and elements may have used any of our builds. Put on one zero, their energies agreed within 0.13 meV per atom in nine of ten, but about one magnetic run in fifty ended in another state."}, "notes": ["A learned potential took the relaxation's first steps, and DFT finished it. No distortion of lower symmetry was looked for, except any that an order of spins or orbitals brings, so the crystal may be unstable against one.", "The values with spin–orbit coupling rest on a further run, with no atom moved. All the others leave it out.", "The hull is built from a list of measured and predicted phases of these elements, in the same method. Most of those were relaxed by a learned potential and then loosely by DFT, which in a few left the potential's cell as it was.", "A label such as Ba1 counts that element's sites, in the structure's order.", "The formation energy is relative to bcc Ba, orthorhombic S₈ and solid I₂.", "Our list of phases has no other structure of this formula, so none was compared.", "The gap in r²SCAN+rVV10 is typically 20 to 30% too narrow, by our tests."], "structure": {"cell": {"a": 14.568, "b": 10.126, "c": 8.216, "beta": 101.91}, "sites": [["Ba", "4e", 0, 0.1776, 0.25], ["Ba", "8f", 0.1725, 0.4114, 0.7408], ["S", "8f", 0.0335, 0.4078, 0.9959], ["S", "8f", 0.2014, 0.2901, 0.4001], ["I", "8f", 0.1328, 0.0983, 0.9239]], "relaxed_in": "r²SCAN+rVV10", "before_relaxation": {"source": "a calculated one from the Open Quantum Materials Database", "space_group": "C2/c", "cell": {"a": 14.7, "b": 10.219, "c": 8.358, "beta": 102}, "sites": [["Ba", "4e", 0, 0.1797, 0.25], ["Ba", "8f", 0.1716, 0.4104, 0.74], ["S", "8f", 0.034, 0.4084, 0.9957], ["S", "8f", 0.2022, 0.2897, 0.4003], ["I", "8f", 0.1324, 0.0988, 0.9262]]}}, "values": {"formation_energy_eV_per_atom": -1.854, "energy_above_hull_meV_per_atom": 0, "cohesive_energy_eV_per_atom": 4.29, "band_gap_eV": 2.47, "gap_is_direct": false, "least_direct_gap_eV": 2.53, "density_g_per_cm3": 4.45, "volume_Å3_per_atom": 32.94, "magnetic_order": "none", "formation_energy_with_spin_orbit_eV_per_atom": -1.848, "band_gap_with_spin_orbit_eV": 2.46, "least_direct_gap_with_spin_orbit_eV": 2.52, "dimensions_of_bonding": 3, "is_polar": false, "nearest_neighbours_Å": {"S–S": 2.1, "Ba–S": 3.12, "Ba–I": 3.52}, "neighbours": {"Ba1": "4 S (2 at 3.15 and 2 at 3.23 Å) and 4 I (2 at 3.53 and 2 at 3.70 Å) [BaS₄I₄ square antiprism]", "Ba2": "6 S at 3.12 to 3.29 Å and 3 I (1 at 3.52, 1 at 3.61 and 1 at 3.88 Å)", "S1": "1 S at 2.11 Å and 4 Ba at 3.13 to 3.23 Å", "S2": "1 S at 2.10 Å and 4 Ba at 3.12 to 3.29 Å", "I": "5 Ba at 3.52 to 3.88 Å"}, "lowest_mixture_of_other_formulas": [{"formula": "BaS3", "space_group": "P-42_1m", "share_of_atoms": 0.444, "formation_energy_eV_per_atom": -1.321, "structure_is_from": "the Materials Project"}, {"formula": "BaI2", "space_group": "Pnma", "share_of_atoms": 0.333, "formation_energy_eV_per_atom": -2.096, "structure_is_from": "the Materials Project"}, {"formula": "BaS", "space_group": "Fm-3m", "share_of_atoms": 0.222, "formation_energy_eV_per_atom": -2.448, "structure_is_from": "the Materials Project"}], "energy_above_that_mixture_meV_per_atom": -24}, "notes_on_the_results": {"notes": ["Through its 4 S and 4 I, Ba1 shares faces with 2 Ba, edges with 8 Ba, and corners with 6 Ba. Through its 6 S and 3 I, Ba2 shares faces with 3 Ba, edges with 9 Ba, and corners with 3 Ba.", "The relaxed crystal is itself among the listed phases, one from OQMD.", "No moments survive from a start with parallel spins.", "The band gap is indirect, from Γ to the zone-boundary point k = (0.5, 0.5, −0.5). The least direct gap lies at the zone-boundary point k = (0.5, 0.5, −0.5). Here k is in the reciprocal axes of the conventional cell."]}, "run_times": {"relaxation_and_ground_state": ["r²SCAN+rVV10 single point, 2 runs (18 atoms): 11 s (72 k-points) and 12 s (18 k-points, spin-polarised) on 16 vCPUs (AMD EPYC).", "r²SCAN+rVV10 single point (18 atoms, 12 k-points): 10 s on 4 vCPUs (AMD EPYC).", "r²SCAN+rVV10 relaxation (18 atoms, 18 k-points, 5 steps): 11 s on 16 vCPUs (AMD EPYC).", "r²SCAN+rVV10 single point with band energies, 3 runs (18 atoms, 18 k-points): from 8 s (bands at 17 k-points) to 20 s (bands at 68 k-points) on 16 vCPUs (AMD EPYC), summing to 41 s.", "r²SCAN+rVV10+SOC single point with band energies (18 atoms, 12 k-points, bands at 12 k-points): 20 s on 16 vCPUs (AMD EPYC).", "Together these used 26 vCPU-minutes."]}}